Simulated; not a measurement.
{"formula": "Y3RuCu2", "space_group": "P4/mmm", "property": "plasma frequency and Fermi velocity", "method": {"name": "r²SCAN", "program": "The DFT code and BoltzTraP2 26.3.1", "known_error": "In our tests on 28 metals, its plasma frequencies missed the measured ones by 13% in the median and were mostly too high, most of all in the magnets Fe and FeSn, at 1.7 and 2.6 times the measured."}, "notes": ["BoltzTraP2 interpolated the bands from 180 irreducible k-points. The sums over the Fermi surface are at 300 K, without spin–orbit coupling. The plasma frequency is Drude's, unscreened. All electrons are taken to have one mean free path λ, which isn't calculated. Correlations that make electrons heavier are left out."], "values": {"plasma_frequency_eV": 4.61, "rms_fermi_velocity_1e5_m_per_s": 5.51, "resistivity_times_mean_free_path_1e-16_ohm_m2": 13.3, "lowest_plasma_frequency_eV": 4.53, "highest_plasma_frequency_eV": 4.77, "resistivity_times_mean_free_path_along_best_axis_1e-16_ohm_m2": 13.1, "resistivity_times_mean_free_path_along_worst_axis_1e-16_ohm_m2": 13.7}, "structure": {"cell": {"a": 3.431, "c": 10.397}, "sites": [["Y", "1a", 0, 0, 0], ["Y", "2g", 0, 0, 0.3405], ["Ru", "1d", 0.5, 0.5, 0.5], ["Cu", "2h", 0.5, 0.5, 0.168]], "relaxed_in": "r²SCAN", "starting_structure": "a calculated one from the Alexandria database"}, "ground_state": {"method": "r²SCAN", "program": "dft", "energy_above_hull_meV_per_atom": 6, "magnetic_order": "none"}, "notes_on_the_results": {"notes": ["The plasma frequency is 4.53 eV in the ab plane and 4.77 along c, with a root mean square of 4.61. On their own k-mesh, these sums have 0.55 states per eV and atom at the Fermi level.", "The resistivity times λ is 13.1 × 10⁻¹⁶ Ω m² in the ab plane and 13.7 along c, with a harmonic mean of 13.3."]}, "run_times": {"this_property": ["r²SCAN single point with band energies, 2 runs (6 atoms, 384 k-points): 14 s (bands at 72 k-points) and 15 s (bands at 180 k-points) on 4 vCPUs (AMD EPYC).", "r²SCAN single point with band energies (6 atoms, 384 k-points, bands at 320 k-points): 5 s on 16 vCPUs (AMD EPYC).", "BoltzTraP2, band interpolation and Boltzmann transport, 2 runs (6 atoms, 4 bands): 5 s (72 irreducible k-points) and 6 s (180 irreducible k-points) on 4 vCPUs (AMD EPYC).", "Together these used 4.0 vCPU-minutes."]}}